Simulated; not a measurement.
{"formula": "Ti6InBi", "space_group": "Amm2", "property": "Bader charges", "method": {"name": "r²SCAN, with Bader's analysis of the density", "program": "our DFT code", "known_error": "In our tests on over 100 crystals, our DFT code's and VASP's mean charges of an element differed by 0.01 e in the median, and by about 0.3 e at most, in perchlorates, where our DFT code's match a calculation with all the electrons."}, "notes": ["Sites are numbered by element in the order of the structure's list, and are given only where an element's atoms differ by 0.05 e or more.", "A Bader charge is not an oxidation state: in a salt it's usually smaller, and in an alloy it also counts how the atoms share the space.", "Our own script averages the atoms' charges, and gives any maximum of the density on a bond between two like atoms of a non-metal or metalloid to those atoms.", "Electrons between the atoms, as in an electride, count as an atom's unless the density has a maximum there.", "The values leave out spin–orbit coupling.", "The remaining notes are on the crystal's structure and ground state.", "r²SCAN can give a metal moments that are too large, or that the real one lacks, and can choose the wrong order."], "caution": "The crystal's structure or ground state is in some doubt; see the notes after the results.", "structure": {"cell": {"a": 4.773, "b": 6.231, "c": 9.963}, "sites": [["Ti", "2a", 0, 0, 0], ["Ti", "2b", 0.5, 0, 0.2654], ["Ti", "4d", 0, 0.2572, 0.2222], ["Ti", "4e", 0.5, 0.2624, 0.0423], ["In", "2a", 0, 0, 0.4633], ["Bi", "2b", 0.5, 0, 0.8012]], "relaxed_in": "r²SCAN", "starting_structure": "a calculated one from the Alexandria database"}, "values": {"mean_charges_e": {"Ti": 0.52, "In": -1.52, "Bi": -1.62}, "charges_of_unlike_sites_e": {"Ti1": 0.57, "Ti2": 0.61, "Ti3": 0.48, "Ti4": 0.5}, "mean_basin_volumes_Å3": {"Ti": 15.0, "In": 27.5, "Bi": 30.4}}, "ground_state": {"method": "r²SCAN", "program": "our DFT code", "energy_above_hull_meV_per_atom": 9, "magnetic_order": "antiferromagnetic"}, "notes_on_the_results": {"notes": ["The remaining notes are on the crystal's structure and ground state.", "The crystal's relaxation moved far from the starting structure.", "The crystal lies 9 meV per atom above another structure of this formula, one from OQMD in space group Pm-3."]}, "run_times": {"this_property": ["Our DFT code, r²SCAN single point with Bader charges (16 atoms, 300 k-points, spin-polarised): 3.2 min on 16 vCPUs (AMD EPYC)."]}}